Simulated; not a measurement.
{"formula": "Mg4Pt2Au", "space_group": "R-3m", "property": "optical response and colour of a metal", "method": {"name": "r²SCAN", "program": "dft", "known_error": "In our tests on 21 metals, its reflectance near 633 nm missed the measured one by 4 percentage points in the median, but by 19 to 28 in copper, TiN and AuAl₂, and in an earlier test by 38 in VN."}, "notes": ["The spectrum is that of independent particles, without local fields or spin–orbit coupling. The free electrons' damping isn't calculated, but taken as 0.1 eV. The transitions between bands are smeared by 0.1 eV, and their lifetimes, which would smooth peaks and dips, are left out.", "A reflectance is a flat surface's at normal incidence, and the colour is that of its mirror reflection in daylight. They and ε are means over polarisations. The film is free-standing and has that mean ε, and the sunlight is AM1.5G. The sphere is far smaller than the wavelength, and a value for a range is a mean over photon energy.", "The lowest plasmon is taken as the first energy at which ε₁ rises through zero with an ε₂ under 2, or under 5 if that zero is sharp. The strongest peak of energy loss can lie far higher. Over 8 eV ε₁ often grazes zero, so the plasmon can be many eV wide, and another zero could have counted. Its energy hasn't been tested against measurement."], "structure": {"cell": {"a": 4.499, "c": 21.413}, "sites": [["Mg", "6c", 0, 0, 0.1302], ["Mg", "6c", 0, 0, 0.3844], ["Pt", "6c", 0, 0, 0.2544], ["Au", "3a", 0, 0, 0]], "relaxed_in": "r²SCAN", "starting_structure": "a calculated one from the Alexandria database"}, "values": {"unscreened_plasma_energy_of_free_electrons_eV": 5.62, "least_unscreened_plasma_energy_over_polarisations_eV": 4.73, "polarisation_of_plasmon_and_onset": "across c", "lowest_plasmon_eV": 14.89, "interband_onset_eV": null, "reflectance_percent": {"450 nm": 63, "550 nm": 66, "633 nm": 71, "650 nm": 72}, "permittivity_at_633_nm": {"ε1": -15, "ε2": 17}, "interband_ε2": {"0.5 eV": 36, "0.75 eV": 37, "1 eV": 40, "1.25 eV": 37, "1.5 eV": 32, "2 eV": 16, "3 eV": 8.7, "5 eV": 3.6}, "plasmonic_quality_−ε1/ε2_at_633_nm": 0.86, "colour_CIELAB": {"L*": 85, "a*": 2, "b*": 3, "C*": 4}, "sunlight_absorbed_by_an_opaque_piece_percent": 30, "daylight_through_a_10_nm_film_percent": 27, "width_of_hyperbolic_range_eV": 0.0, "absorption_of_a_small_sphere_in_water_um2_per_um3": {"400 to 700 nm": 18, "700 to 1350 nm": 3.6}, "mean_interband_ε2_from_800_to_2500_nm": 36}, "ground_state": {"method": "r²SCAN", "program": "dft", "energy_above_hull_meV_per_atom": 29, "magnetic_order": "none"}, "notes_on_the_results": {"notes": ["The free electrons' plasma energy is 5.62 eV (6.0 across c and 4.7 along c). The plasmon is given for light polarised across c, where the crystal conducts best. That polarisation's ε₁ first rises through zero at 7.55 eV, but with an ε₂ of 2.3 that is too damped to count as a plasmon. With such a loss a zero counts only if its width is under a fifth of its energy, and this one's width is 4.69 eV. The lowest zero that is sharp, or has little loss, is the plasmon at 14.89 eV.", "Up to 8 eV, the mean ε₂ of the transitions between bands has a local peak of 42 at 1.1 eV. For light polarised across c, the ε₂ of the transitions between bands is already over 1 at 0.3 eV, the lowest energy that is looked at, so no onset is given. A clear window, in which it stays under 1 just above the plasmon, is looked for only where the plasmon lies under 5 eV.", "The absorption of a small sphere of it in water has no strong, clear peak between 0.5 and 5 eV, but rises to 110 μm² per μm³ by 5 eV. The sphere's plasmon needs ε₁ near −3.5 and a small ε₂.", "From 0.77 eV to 1.12 eV, ε₁ is negative for one polarisation and positive for another, and that is the widest of several such stretches. But to count as hyperbolic it has to be larger in size than ε₂ in both, and no such range is 0.05 eV wide. Within that stretch it comes nearest at 0.91 eV, where ε is −25 + 41i across c and 5.0 + 44i along c."]}, "run_times": {"this_property": ["r²SCAN single point with independent-particle optics (7 atoms, 500 k-points, 97 bands, k·p interpolation between the k-points): 43 s on 4 vCPUs (AMD EPYC)."]}}